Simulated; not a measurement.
{"formula": "Pd3P2S8", "space_group": "P-3m1", "property": "an insulator's quasiparticle gap, as photoemission measures it", "method": {"name": "a repeat of G₀W₀, starting from the crystal as relaxed in r²SCAN+rVV10", "program": "VASP 6.6.1", "settings": {"start": "r²SCAN"}, "as_run": ["G₀W₀ was repeated only on a coarser k-mesh and with the smaller bases, with no estimate of the repeat's own error. The corrections for finer meshes and for the largest basis are our DFT code's in both results, and are unchecked."], "by_quantity": ["band gap, least direct gap: G₀W₀ from r²SCAN"], "the_first_calculation_in_general": "One step of many-body perturbation theory corrects a starting functional's band edges for screened exchange and correlation. Excitons, phonons and spin–orbit coupling, which usually lower absorption edges, are left out. Started from r²SCAN it averaged 0.1 eV above 24 simple solids' measured gaps, and started from HSE06 0.3, scattering by 0.2. From r²SCAN, shallow filled d levels left gaps too narrow, by 1.4 eV in CuCl and 0.5 in ZnO, probably partly because our basis is incomplete. Our DFT code calculates the quasiparticle levels. Our own scripts extrapolate them in plane waves and k-points, interpolate the corrections onto the crystal's denser bands, and for heavy atoms may estimate spin–orbit coupling from its effect in r²SCAN."}, "caution": "Some of these results are doubtful; see the notes after them.", "structure": {"cell": {"a": 6.882, "c": 7.242}, "sites": [["Pd", "3e", 0.5, 0, 0], ["P", "2d", "1/3", "2/3", 0.3333], ["S", "2d", "1/3", "2/3", 0.5972], ["S", "6i", 0.1794, 0.8206, 0.1872]], "relaxed_in": "r²SCAN+rVV10", "starting_structure": "a measured one from the Crystallography Open Database"}, "values": {"band_gap_by_G₀W₀_from_r²SCAN_in_eV": 2.64, "least_direct_gap_by_G₀W₀_from_r²SCAN_in_eV": 2.73, "excess_of_the_least_direct_gap_over_the_band_gap_by_G₀W₀_from_r²SCAN_in_eV": 0.1}, "notes_on_the_results": {"notes": ["VASP repeated G₀W₀ from r²SCAN on the ground state's structure, with its own PAW files, on 8 k-points. A band edge lies off that mesh, so the two codes are taken to differ there as they do on it. VASP also repeated the runs that extrapolate the basis, up to a cutoff of 165 eV in the screening, on a coarse mesh. The corrections for finer meshes and higher cutoffs are our DFT code's.", "Band gap by G₀W₀: 2.64 eV with VASP's runs in place of those of our DFT code, against 2.64 from our DFT code alone. The least direct gap is 2.73 eV, against 2.74.", "G₀W₀ was repeated only on a coarser k-mesh and with the smaller bases, with no estimate of the repeat's own error. The corrections for finer meshes and for the largest basis are our DFT code's in both results, and are unchecked."]}, "run_times": {"this_calculation": ["VASP, G₀W₀@r²SCAN quasiparticle energies with their ground state, 3 runs (13 atoms): from 13 min (2×2×2 k-mesh, 736 bands, 100 eV screening cutoff) to 16 min (6 k-points, 736 bands, 100 eV screening cutoff) on 16 vCPUs, summing to 45 min.", "VASP, G₀W₀@r²SCAN quasiparticle energies with their ground state (13 atoms, 6 k-points, 1,500 bands, 165 eV screening cutoff): 16 min on 60 vCPUs (Intel Xeon).", "Together these used 28 vCPU-hours."]}}